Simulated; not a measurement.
{"formula": "RbNaCeF6", "space_group": "P-31c", "property": "Bader charges", "method": {"name": "r²SCAN, with Bader's analysis of the density", "program": "our DFT code", "known_error": "In our tests on over 100 crystals, our DFT code's and VASP's mean charges of an element differed by 0.01 e in the median, and by about 0.3 e at most, in perchlorates, where our DFT code's match a calculation with all the electrons."}, "notes": ["A Bader charge is not an oxidation state: in a salt it's usually smaller, and in an alloy it also counts how the atoms share the space.", "Our own script averages the atoms' charges, and gives any maximum of the density on a bond between two like atoms of a non-metal or metalloid to those atoms.", "The remaining notes are on the crystal's structure and ground state.", "The gap of a halide in r²SCAN is typically 25 to 35% too narrow, by our tests."], "values": {"mean_charges_e": {"Rb": 0.93, "Na": 0.91, "Ce": 2.62, "F": -0.74}, "mean_basin_volumes_Å3": {"Rb": 28.0, "Na": 8.3, "Ce": 16.0, "F": 19.0}}, "structure": {"cell": {"a": 6.037, "c": 11.594}, "sites": [["Rb", "2b", 0, 0, 0], ["Na", "2c", "1/3", "2/3", 0.25], ["Ce", "2d", "2/3", "1/3", 0.25], ["F", "12i", 0.0169, 0.3807, 0.6493]], "relaxed_in": "r²SCAN", "starting_structure": "a calculated one from the Alexandria database"}, "ground_state": {"method": "r²SCAN", "program": "our DFT code", "energy_above_hull_meV_per_atom": 65, "magnetic_order": "none"}, "notes_on_the_results": {"notes": ["The basins leave out 9% of the cell, where the density is under 0.001 electrons per bohr³."]}, "run_times": {"this_property": ["Our DFT code, r²SCAN single point with Bader charges (18 atoms, 144 k-points): 74 s on 4 vCPUs (Intel Xeon)."]}}